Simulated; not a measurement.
{"formula": "Ni6PtB3", "space_group": "P2_1/m", "property": "optical response and colour of a metal", "method": {"name": "r²SCAN", "program": "dft", "known_error": "In our tests on 21 metals, its reflectance near 633 nm missed the measured one by 4 percentage points in the median, but by 19 to 28 in copper, TiN and AuAl₂, and in an earlier test by 38 in VN."}, "notes": ["The spectrum is that of independent particles, without local fields or spin–orbit coupling. The free electrons' damping isn't calculated, but taken as 0.1 eV. The transitions between bands are smeared by 0.1 eV, and their lifetimes, which would smooth peaks and dips, are left out.", "A reflectance is a flat surface's at normal incidence, and the colour is that of its mirror reflection in daylight. They and ε are means over polarisations. The film is free-standing and has that mean ε, and the sunlight is AM1.5G. The sphere is far smaller than the wavelength, and a value for a range is a mean over photon energy.", "The lowest plasmon is taken as the first energy at which ε₁ rises through zero with an ε₂ under 2, or under 5 if that zero is sharp. The strongest peak of energy loss can lie far higher. Over 8 eV ε₁ often grazes zero, so the plasmon can be many eV wide, and another zero could have counted. Its energy hasn't been tested against measurement."], "structure": {"cell": {"a": 7.831, "b": 3.031, "c": 8.295, "beta": 93.46}, "sites": [["Ni", "2e", 0.0579, 0.25, 0.4074], ["Ni", "2e", 0.1207, 0.25, 0.9514], ["Ni", "2e", 0.3506, 0.25, 0.5424], ["Ni", "2e", 0.6241, 0.25, -0.0004], ["Ni", "2e", 0.7796, 0.25, 0.2652], ["Ni", "2e", 0.8325, 0.25, 0.7887], ["Pt", "2e", 0.4482, 0.25, 0.26], ["B", "2e", 0.007, 0.25, 0.1653], ["B", "2e", 0.3808, 0.25, 0.8339], ["B", "2e", 0.8016, 0.25, 0.5184]], "relaxed_in": "r²SCAN", "starting_structure": "a calculated one from the Alexandria database"}, "values": {"unscreened_plasma_energy_of_free_electrons_eV": 3.33, "least_unscreened_plasma_energy_over_polarisations_eV": 2.99, "polarisation_of_plasmon_and_onset": "in the direction in which the crystal conducts best", "lowest_plasmon_eV": 18.86, "interband_onset_eV": null, "reflectance_percent": {"450 nm": 49, "550 nm": 55, "633 nm": 59, "650 nm": 59}, "permittivity_at_633_nm": {"ε1": -4.6, "ε2": 20}, "interband_ε2": {"0.5 eV": 84, "0.75 eV": 61, "1 eV": 43, "1.25 eV": 33, "1.5 eV": 28, "2 eV": 20, "3 eV": 12, "5 eV": 9.5}, "plasmonic_quality_−ε1/ε2_at_633_nm": 0.23, "colour_CIELAB": {"L*": 79, "a*": 0, "b*": 6, "C*": 6}, "sunlight_absorbed_by_an_opaque_piece_percent": 39, "daylight_through_a_10_nm_film_percent": 25, "width_of_hyperbolic_range_eV": 0.0, "absorption_of_a_small_sphere_in_water_um2_per_um3": {"400 to 700 nm": 17, "700 to 1350 nm": 4.7}, "mean_interband_ε2_from_800_to_2500_nm": 47}, "ground_state": {"method": "r²SCAN", "program": "dft", "energy_above_hull_meV_per_atom": 77, "magnetic_order": "none"}, "notes_on_the_results": {"notes": ["The free electrons' plasma energy is 3.33 eV (3.7 along b, 3.3 at 19° from a and 3.0 at 22° from c). The plasmon is given for light polarised in the direction in which the crystal conducts best. That polarisation's ε₁ first rises through zero at 3.94 eV, but with an ε₂ of 9.6 that is too damped to count as a plasmon. The lowest zero that is sharp, or has little loss, is the plasmon at 18.86 eV.", "For light polarised in the direction in which the crystal conducts best, the ε₂ of the transitions between bands is already over 1 at 0.3 eV, the lowest energy that is looked at, so no onset is given. A clear window, in which it stays under 1 just above the plasmon, is looked for only where the plasmon lies under 5 eV.", "The absorption of a small sphere of it in water has no strong, clear peak between 0.5 and 5 eV, but rises to 49 μm² per μm³ by 5 eV. The sphere's plasmon needs ε₁ near −3.5 and a small ε₂.", "From 3.00 eV to 4.03 eV, ε₁ is negative for one polarisation and positive for another, and that is the widest of several such stretches. But to count as hyperbolic it has to be larger in size than ε₂ in both, and no such range is 0.05 eV wide. Within that stretch it comes nearest at 3.37 eV, where ε is −1.3 + 11i along b and 1.2 + 9.9i at 9° from a."]}, "run_times": {"this_property": ["r²SCAN single point with independent-particle optics (20 atoms, 320 k-points, 160-point k-mesh for the optics, 275 bands, k·p interpolation between the k-points): 2.9 min on 16 vCPUs (Intel Xeon)."]}}